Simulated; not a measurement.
{"formula": "Rb2TeI6", "space_group": "Fm-3m", "property": "the gap's shift by zero-point motion and by warming, and its slope", "method": {"name": "the gap with temperature, starting from the crystal as relaxed in r²SCAN+rVV10", "program": "VASP 6.6.1; our DFT code; the learned potential PET-OMAD; the learned potential PET-MAD", "settings": {"functional": "r2SCAN"}, "run_in": "r²SCAN", "in_general": "Second-order perturbation theory (Allen, Heine and Cardona, non-adiabatic) shifts the ground state's band edges by PBEsol's or r²SCAN's harmonic phonons, corrected for long polar waves. Thermal expansion comes from a learned potential, which relaxes the crystal itself, and its effect from the ground state's method. Anharmonicity, spin–orbit coupling and excitons are omitted. PBE's zero-point shifts mostly lie within 25% of measured ones (Miglio and others, 2020), and slopes are usually too gentle. A run that names no functional takes r²SCAN where the tool allows that for the crystal, and otherwise PBEsol. In our tests on 15 crystals, r²SCAN's zero-point shifts were 40% over measured ones at the median. PBEsol's shifts are ABINIT's or Quantum ESPRESSO 7.5's, with our own pseudopotentials. r²SCAN's are VASP's, from displaced supercells. Our scripts join the sums and work out α, the expansion, supercells' force constants and, outside ABINIT, the longest waves."}, "structure": {"cell": {"a": 11.579}, "sites": [["Rb", "8c", 0.25, 0.25, 0.25], ["Te", "4a", 0, 0, 0], ["I", "24e", 0.2535, 0, 0]], "relaxed_in": "r²SCAN+rVV10", "starting_structure": "a calculated one from the Materials Cloud three-dimensional crystals database, as copied in the data set Massive Atomic Diversity"}, "values": {"zero-point_shift_of_the_gap_with_r²SCAN's_phonons_in_meV": null, "shift_of_the_gap_at_300_K_from_the_static_crystal's_with_r²SCAN's_phonons_in_meV": null, "change_of_the_gap_with_temperature_near_300_K_with_r²SCAN's_phonons_in_meV/K": null, "change_of_the_gap_with_temperature_near_300_K_at_a_fixed_lattice_with_r²SCAN's_phonons_in_meV/K": null, "zero-point_shift_of_the_gap_at_a_fixed_lattice_with_r²SCAN's_phonons_in_meV": null, "shift_of_the_gap_at_300_K_at_a_fixed_lattice_with_r²SCAN's_phonons_in_meV": null, "band_gap_at_300_K_with_r²SCAN's_phonons_in_eV": null, "Fröhlich_coupling_α_of_the_more_strongly_coupled_carrier_with_r²SCAN's_phonons": null}, "notes_on_the_results": {"notes": ["The gap with temperature, by the non-adiabatic theory of Allen, Heine and Cardona in VASP, with r²SCAN's electrons and harmonic phonons in the ground state's own cell: no result. In r²SCAN it has an imaginary phonon, of 3i meV, away from Γ, so there are no harmonic vibrations to average over. So soft a mode depends on the functional and the meshes, and needn't mean that the crystal distorts. That phonon's wave vector is (1, 0, 0), in the reciprocal axes of the printed cell."]}, "run_times": {"this_calculation": ["Our DFT code, r²SCAN single point (9 atoms, 4×4×4 k-mesh): 12 s on 4 vCPUs (Intel Xeon).", "Our DFT code, r²SCAN DFPT permittivity and Born charges with their ground state (9 atoms, 4×4×4 k-mesh, further k-points of its own for the field's response): 15 s on 16 vCPUs (AMD EPYC).", "The learned potential PET-OMAD, relaxation, and quasi-harmonic phonons in supercells (9-atom unit cell): 27 s on 4 vCPUs (AMD EPYC).", "The learned potential PET-MAD, relaxation, and quasi-harmonic phonons in supercells (9-atom unit cell): 34 s on 4 vCPUs (AMD EPYC)."]}}